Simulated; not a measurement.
{"formula": "Ta2AuZn", "space_group": "Cmm2", "property": "optical response and colour of a metal", "method": {"name": "r²SCAN", "program": "dft", "known_error": "In our tests on 21 metals, its reflectance near 633 nm missed the measured one by 4 percentage points in the median, but by 19 to 28 in copper, TiN and AuAl₂, and in an earlier test by 38 in VN."}, "notes": ["The spectrum is that of independent particles, without local fields or spin–orbit coupling. The free electrons' damping isn't calculated, but taken as 0.1 eV. The transitions between bands are smeared by 0.1 eV, and their lifetimes, which would smooth peaks and dips, are left out.", "A reflectance is a flat surface's at normal incidence, and the colour is that of its mirror reflection in daylight. They and ε are means over polarisations. The film is free-standing and has that mean ε, and the sunlight is AM1.5G. The sphere is far smaller than the wavelength, and a value for a range is a mean over photon energy.", "r²SCAN puts the filled d bands of Au too high, so any transitions from them begin too low, in a true metal by some tenths of an eV.", "The lowest plasmon is taken as the first energy at which ε₁ rises through zero with an ε₂ under 2, or under 5 if that zero is sharp. The strongest peak of energy loss can lie far higher. Over 8 eV ε₁ often grazes zero, so the plasmon can be many eV wide, and another zero could have counted. Its energy hasn't been tested against measurement."], "values": {"unscreened_plasma_energy_of_free_electrons_eV": 5.38, "least_unscreened_plasma_energy_over_polarisations_eV": 4.49, "polarisation_of_plasmon_and_onset": "along a", "lowest_plasmon_eV": 16.24, "interband_onset_eV": null, "reflectance_percent": {"450 nm": 52, "550 nm": 56, "633 nm": 59, "650 nm": 60}, "permittivity_at_633_nm": {"ε1": -4.8, "ε2": 21}, "interband_ε2": {"0.5 eV": 58, "0.75 eV": 49, "1 eV": 42, "1.25 eV": 40, "1.5 eV": 29, "2 eV": 20, "3 eV": 13, "5 eV": 12}, "plasmonic_quality_−ε1/ε2_at_633_nm": 0.23, "colour_CIELAB": {"L*": 80, "a*": 1, "b*": 4, "C*": 5}, "sunlight_absorbed_by_an_opaque_piece_percent": 37, "daylight_through_a_10_nm_film_percent": 24, "width_of_hyperbolic_range_eV": 0.0, "absorption_of_a_small_sphere_in_water_um2_per_um3": {"400 to 700 nm": 16, "700 to 1350 nm": 4.2}, "mean_interband_ε2_from_800_to_2500_nm": 43}, "structure": {"cell": {"a": 3.667, "b": 4.29, "c": 8.532}, "sites": [["Ta", "2a", 0, 0, 0], ["Ta", "2b", 0, 0.5, 0.2654], ["Au", "2a", 0, 0, 0.5217], ["Zn", "2b", 0, 0.5, 0.7563]], "relaxed_in": "r²SCAN", "starting_structure": "a calculated one from the Alexandria database"}, "ground_state": {"method": "r²SCAN", "program": "dft", "energy_above_hull_meV_per_atom": 79, "magnetic_order": "none"}, "notes_on_the_results": {"notes": ["The free electrons' plasma energy is 5.38 eV (5.8 along a, 5.7 along b and 4.5 along c). The plasmon is given for light polarised along a, where the crystal conducts best. That polarisation's ε₁ first rises through zero at 2.67 eV, but with an ε₂ of 16 that is too damped to count as a plasmon. The lowest zero that is sharp, or has little loss, is the plasmon at 16.24 eV.", "For light polarised along a, the ε₂ of the transitions between bands is already over 1 at 0.3 eV, the lowest energy that is looked at, so no onset is given. A clear window, in which it stays under 1 just above the plasmon, is looked for only where the plasmon lies under 5 eV.", "At 633 nm, depending on the polarisation, it reflects 56% along a, 59% along b and 62% along c, a contrast of 5 points by the unrounded values.", "The absorption of a small sphere of it in water has no strong, clear peak between 0.5 and 5 eV, but rises to 43 μm² per μm³ by 5 eV. The sphere's plasmon needs ε₁ near −3.5 and a small ε₂.", "From 3.55 eV to 4.89 eV, ε₁ is negative for one polarisation and positive for another, and that is the widest of several such stretches. But to count as hyperbolic it has to be larger in size than ε₂ in both, and no such range is 0.05 eV wide. Within that stretch it comes nearest at 4.50 eV, where ε is 0.47 + 15i along a, −2.9 + 15i along b and 2.2 + 12i along c."]}, "run_times": {"this_property": ["r²SCAN single point with independent-particle optics (4 atoms, 864 k-points, 432-point k-mesh for the optics, 61 bands, k·p interpolation between the k-points): 59 s on 4 vCPUs (AMD EPYC)."]}}